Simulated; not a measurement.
{"formula": "Sr2Ag3Au", "space_group": "Cm", "property": "Bader charges", "method": {"name": "r²SCAN, with Bader's analysis of the density", "program": "our DFT code", "known_error": "In our tests on over 100 crystals, our DFT code's and VASP's mean charges of an element differed by 0.01 e in the median, and by about 0.3 e at most, in perchlorates, where our DFT code's match a calculation with all the electrons."}, "notes": ["Sites are numbered by element in the order of the structure's list, and are given only where an element's atoms differ by 0.05 e or more.", "A Bader charge is not an oxidation state: in a salt it's usually smaller, and in an alloy it also counts how the atoms share the space.", "Our own script averages the atoms' charges, and gives any maximum of the density on a bond between two like atoms of a non-metal or metalloid to those atoms.", "Electrons between the atoms, as in an electride, count as an atom's unless the density has a maximum there.", "The values leave out spin–orbit coupling."], "structure": {"cell": {"a": 11.188, "b": 4.787, "c": 7.644, "beta": 132.35}, "sites": [["Sr", "2a", 0, 0, 0], ["Sr", "2a", 0.0864, 0, 0.5898], ["Ag", "2a", 0.3768, 0, 0.5755], ["Ag", "2a", 0.3813, 0, 0.1884], ["Ag", "2a", 0.7052, 0, 0.3989], ["Au", "2a", 0.7047, 0, 0.9979]], "relaxed_in": "r²SCAN", "starting_structure": "a calculated one from the Alexandria database"}, "values": {"mean_charges_e": {"Sr": 1.39, "Ag": -0.58, "Au": -1.02}, "charges_of_unlike_sites_e": {"Ag1": -0.61, "Ag2": -0.53, "Ag3": -0.62}, "mean_basin_volumes_Å3": {"Sr": 20.0, "Ag": 26.8, "Au": 30.9}}, "ground_state": {"method": "r²SCAN", "program": "our DFT code", "energy_above_hull_meV_per_atom": 1, "magnetic_order": "none"}, "run_times": {"this_property": ["Our DFT code, r²SCAN single point with Bader charges (6 atoms, 576 k-points): 43 s on 4 vCPUs (AMD EPYC)."]}}